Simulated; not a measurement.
{"formula": "Fe3TeO8", "space_group": "P2", "property": "band gap", "method": {"name": "HSE06, without phonons or spin–orbit coupling, but for the values that name the coupling", "program": "dft", "known_error": "In our tests on 44 magnetic insulators of 3d metals, HSE06 missed the measured gap, mostly an edge of absorption, by 0.7 eV on average, and was usually too wide."}, "notes": ["The least direct gap is taken within one spin.", "HSE06 can hold up moments and open a false gap in a compound that is really a metal, as many with one d electron or a mixed valence are.", "That is with the moments along c, and is only an estimate, since a magnet's band edges may be other states in the two methods.", "Coordinates of k are in the reciprocal axes of the conventional cell.", "The remaining notes are on the crystal's structure and ground state.", "r²SCAN+U can choose the wrong magnetic order, or give one to a crystal that really has none."], "values": {"band_gap_eV": 1.17, "gap_type": "indirect", "valence_top_at": "zone-boundary point k = (0.5, 0, 0)", "conduction_bottom_at": "Γ", "least_direct_gap_eV": 1.24, "least_direct_gap_at": "Γ", "band_gap_with_spin_orbit_eV": 1.17, "sizes_of_the_largest_moments_within_atomic_spheres_μB": {"Fe": 4.01, "O": 0.12}}, "structure": {"cell": {"a": 4.554, "b": 5.546, "c": 4.953, "beta": 90.86}, "sites": [["Fe", "1a", 0, 0, 0], ["Fe", "1b", 0, 0.3188, 0.5], ["Fe", "1c", 0.5, 0.4798, 0], ["Te", "1d", 0.5, 0.8096, 0.5], ["O", "2e", 0.2098, 0.275, 0.8165], ["O", "2e", 0.247, 0.0443, 0.334], ["O", "2e", 0.2741, 0.7759, 0.8206], ["O", "2e", 0.269, 0.5507, 0.3315]], "relaxed_in": "r²SCAN+U (U = 2.5 eV on Fe)", "starting_structure": "a calculated one from the Alexandria database"}, "ground_state": {"method": "r²SCAN+U", "program": "dft", "energy_above_hull_meV_per_atom": 71, "band_gap_eV": 0.25, "band_gap_with_spin_orbit_eV": 0.25, "magnetic_order": "ferrimagnetic"}, "notes_on_the_results": {"notes": ["Both edges belong to the majority spin.", "Spin–orbit coupling doesn't change the gap in r²SCAN+U on this structure, and so is taken not to change HSE06's.", "The coupling changes the ground state's gap by at most a third, and on average narrows its direct gaps by under a third of the least one, so the bands are taken not to be inverted by it."]}, "run_times": {"this_property": ["HSE06 single point with band energies, 2 runs (12 atoms, 54 k-points, spin-polarised): 25 s (bands at 9 k-points) and 31 s (bands at 5 k-points) on 16 vCPUs (AMD EPYC)."]}}